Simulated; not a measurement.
{"material": "amorphous Hf₇₂Al₂₀La₈ oxide", "family": "amorphous high-κ oxides", "design": {"base": "Hf", "second": "Al", "second_percent": 20, "third": "La", "third_percent": 8, "fourth": null, "fourth_percent": 0, "nitrogen": 0}, "nominal_atomic_percent": {"Al": 6.99, "Hf": 25.17, "La": 2.8, "O": 65.03}, "method": "The learned potential PET-MAD-S 1.6 cooled 6 melts of about 101 atoms (starting temperature 4400 to 4500 K) at 96 to 99 K/ps, with its pressure corrected to DFT's, to 45% of their starting temperature, and then to 300 K in a few ps. r²SCAN+rVV10 then relaxed each glass's atoms and volume at 0 K. Springs kept the hot anions from pairing. So fast a quench leaves more disorder than a real glass has, and the composition may really crystallise or unmix. VASP then calculated the cells in r²SCAN+rVV10 at one k-point, without spin. A cell counts as relaxed if no force is over 0.15 eV/Å. A learned potential proposes how the ions follow a strain or a field, and directions in which it slides are pinned. That can leave one cell's modulus a fifth too high. The moduli are Voigt's averages, an upper bound. Neighbours are counted within 1.32 times the cation's usual distance to its three nearest anions, and their means are over the cations. The mean bond length averages each kind of bond's median. The formation energy is from the elements' crystals and molecules, whose runs had their own cutoff and k-meshes, with no correction. The electrons' responses are plain r²SCAN's. The spectrum is of independent electrons on a finer mesh, with the empty bands raised by HSE06's shift. Tauc's line is fitted where α is 30,000 to 200,000 per cm, and no gap is given where it ends well below the cells' lowest transitions. The index is at 633 nm, from ε∞ in a finite field, with that spectrum's dispersion.", "check_against_measurements": {"summary": "Against measurements on dense films and bulk glasses of oxides and oxynitrides, this method's mean error, and its root-mean-square error in a change, were: density 1% low and 5% (45 cases); Young's modulus 18% low and 21% (29 cases); index 1% high and 3% (34 cases); dielectric constant κ 3% low and 37% (76 cases); Tauc gap 13% low and 23% (31 cases, and 1 with no value). Over amorphous materials of all sorts, they were 1% high and 2% for 50 bond lengths, and 1% high and 13% for 53 coordination numbers. No formation energy or thermal conductivity was compared.", "properties": {"density": {"bar": "met", "least_change_taken_as_resolved": "12%"}, "Young's modulus": {"bar": "missed, with an error in a change of 21% (23% among films), against a bar of 11% and 64% for predicting no change", "least_change_taken_as_resolved": "26%"}, "refractive index": {"bar": "missed, with an error in a change of 4.1% among films, against a bar of 3.5% and 19% for predicting no change", "least_change_taken_as_resolved": "7%"}, "dielectric constant κ": {"bar": "missed, with an error in a change of 37% (45% among films), against a bar of 15% and 90% for predicting no change", "least_change_taken_as_resolved": "57%"}, "Tauc gap": {"bar": "missed, with an error in a change of 23%, against a bar of 9% and 39% for predicting no change", "least_change_taken_as_resolved": "26%"}, "mean bond length": {"bar": "missed, with an error in a change of 2.7% among films, against a bar of 2% and 22% for predicting no change", "least_change_taken_as_resolved": "4%"}, "mean coordination number": {"bar": "missed, with an error in a change of 13% (15% among films), against a bar of 10% and 69% for predicting no change", "least_change_taken_as_resolved": "17%"}}}, "density_g_per_cm3": {"mean": 8.196, "standard_error": 0.071, "cells": 6}, "youngs_modulus_gpa": {"mean": 145.77, "standard_error": 5.186, "cells": 5}, "refractive_index": {"mean": 2.019, "standard_error": 0.01, "cells": 4}, "static_dielectric_constant": {"mean": 17.33, "standard_error": 0.791, "cells": 4}, "tauc_gap_ev": {"mean": 5.581, "standard_error": 0.018, "cells": 4}, "mean_coordination": {"mean": 6.08, "standard_error": 0.043, "cells": 6}, "mean_bond_length_angstrom": {"mean": 2.105, "standard_error": 0.003, "cells": 6}, "formation_energy_ev_per_atom": {"mean": -3.642, "standard_error": 0.006, "cells": 6}, "reuss_lower_bound_on_youngs_modulus_gpa": 131.475, "neighbours": {"Al": {"O": {"number": 4.628, "median_distance_angstrom": 1.809}}, "Hf": {"O": {"number": 6.296, "median_distance_angstrom": 2.106}}, "La": {"O": {"number": 7.824, "median_distance_angstrom": 2.539}}, "O": {"Al": {"number": 0.505, "median_distance_angstrom": 1.809}, "Hf": {"number": 2.429, "median_distance_angstrom": 2.106}, "La": {"number": 0.338, "median_distance_angstrom": 2.539}}}, "spectrum": {"note": "Near and below the gap it includes the defect states that so fast a quench leaves.", "photon_energy_ev": [4.6, 5.1, 5.6, 6.1, 6.6, 7.1, 7.6, 8.1, 8.6], "epsilon_2": [0.0, 0.0, 0.046, 0.371, 1.324, 2.624, 3.884, 4.535, 4.884]}, "notes_on_the_results": {"remarks": ["Cell 4 gave no elastic constants. They came out unstable, which this method's noise can cause.", "HSE06's highest filled and lowest empty levels at Γ, which may be a defect's, lie 5.41, 5.41, 5.58, 5.46 eV apart in the cells. It puts the six levels on each side of the gap 1.13 eV further apart, on average, than r²SCAN does.", "Tauc's line is fitted to the cells' mean r²SCAN spectrum of independent electrons, raised by that much, where α is 30,000 to 200,000 cm⁻¹. α first reaches 10,000 cm⁻¹ at 5.75 eV and 100,000 cm⁻¹ at 6.40 eV.", "The cells' own indices are 2.009, 2.042, 1.997, 2.030, and those cells' mean density is 8.151 g/cm³."]}, "run_times": ["melt and quench on the learned potential PET-MAD-S 1.6 (with VASP's single points, to correct its pressure), 6 runs (100 to 103 atoms): 3,838 to 7,749 s each on 4 vCPUs (AMD EPYC, Intel Xeon).", "r²SCAN+rVV10 relaxation in VASP, 6 runs (100 to 103 atoms): 350 to 3,357 s each on 16 vCPUs (AMD EPYC, Intel Xeon).", "r²SCAN response to a field in VASP, 4 runs (100 to 103 atoms): 1,027 to 2,878 s each on 16 vCPUs (AMD EPYC, Intel Xeon).", "r²SCAN+rVV10 force constants in VASP, 4 runs (100 to 103 atoms): 614 to 1,215 s each on 16 vCPUs (AMD EPYC, Intel Xeon).", "r²SCAN+rVV10 elastic constants in VASP, 5 runs (100 to 103 atoms): 1,028 to 2,145 s each on 16 vCPUs (AMD EPYC, Intel Xeon).", "HSE06 levels in VASP, 4 runs (100 to 103 atoms): 189 to 430 s each on 16 vCPUs (AMD EPYC, Intel Xeon).", "r²SCAN optical spectrum in VASP, 4 runs (100 to 103 atoms): 740 to 1,068 s each on 16 vCPUs (AMD EPYC, Intel Xeon).", "r²SCAN+rVV10 elastic constants in VASP, with no result: 1,677 s on 16 vCPUs (AMD EPYC)."]}